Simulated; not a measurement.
{"formula": "Ba3Dy2P4S16", "space_group": "Pbcn", "property": "relaxed structure and ground state", "method": {"name": "PBE0", "program": "our DFT code", "in_general": "The crystal is relaxed with density functional theory in our DFT code, a plane-wave PAW code, using PBE0, a hybrid functional with a quarter of exact exchange, with spin. DFT starts from a learned potential's guess (PET-MAD or PET-OMat) where that lies near the starting structure, and from the starting structure too where the guess goes far. A few collinear magnetic orders are tried wherever a moment survives, and the relaxation keeps the starting symmetry unless such an order lowers it. All this is at 0 K, for perfectly ordered crystals, without zero-point energy, spin–orbit coupling, a Hubbard U or long-range dispersion forces. Here r²SCAN relaxes each crystal first and searches its magnetic orders. PBE0 then relaxes it again on a coarser k-mesh, and its energy is corrected to the usual mesh by the change that r²SCAN shows between the two. In HSE06, where we tested it, that leaves an error of about 2 meV per atom in an insulator, and up to 20 in a metal. Where both functionals give a crystal no moments and a gap of over 0.15 eV, and r²SCAN shows that the coarser mesh displaces its structure, that is corrected in the same way.", "caveats": ["Here k is in the reciprocal axes of the conventional cell. PBE0 is meant for wide gaps. In our tests, those that it put under 5 eV were 0.5 eV too wide on average, though ZnO's and AgCl's were a little too narrow.", "Holding 4f in the core can leave false steps in formation energy against La and Lu, which keep it in the valence. We haven't measured them in PBE0. A frozen 4f shell overstates the lanthanides' contraction. In our r²SCAN tests against measured cells, insulators' volumes were typically 2% too large with Pr or Nd and 1 to 2% too small with Dy to Tm, against 0.5% too large with Y, La or Lu.", "Our PAW files hold the 4f electrons of Dy in the core, as those of a trivalent ion, so its 4f moments and levels are left out unless a method treats that shell by name."]}, "notes": ["Dy is calculated as trivalent, with its 4f electrons held in the core, so their moment and levels are left out. Its PAW file is pslibrary's, regenerated by Quantum ESPRESSO 7.5's atomic code with an added f projector that was set by agreement with VASP.", "Holding 4f in the core can leave false steps in formation energy against La and Lu, which keep it in the valence. We haven't measured them in PBE0. A frozen 4f shell overstates the lanthanides' contraction. In our r²SCAN tests against measured cells, insulators' volumes were typically 2% too large with Pr or Nd and 1 to 2% too small with Dy to Tm, against 0.5% too large with Y, La or Lu."], "structure": {"cell": {"a": 19.312, "b": 10.38, "c": 12.717}, "sites": [["Ba", "4c", 0, 0.1148, 0.25], ["Ba", "8d", 0.2266, 0.208, 0.6048], ["Dy", "8d", 0.0732, 0.3732, 0.8873], ["P", "8d", 0.1021, 0.4955, 0.14], ["P", "8d", 0.1312, 0.066, 0.9506], ["S", "8d", 0.0169, 0.3885, 0.0991], ["S", "8d", 0.0326, 0.1217, 0.9145], ["S", "8d", 0.0683, 0.3217, 0.6696], ["S", "8d", 0.1475, 0.072, 0.1102], ["S", "8d", 0.1498, 0.1107, 0.393], ["S", "8d", 0.151, 0.4347, 0.2692], ["S", "8d", 0.1666, 0.4945, 0.5149], ["S", "8d", 0.191, 0.2108, 0.8854]], "relaxed_in": "PBE0", "starting_structure": "a measured one from the Crystallography Open Database", "before_relaxation": {"space_group": "Pbcn", "cell": {"a": 19.112, "b": 10.265, "c": 12.602}, "sites": [["Ba", "4c", 0, 0.1194, 0.25], ["Ba", "8d", 0.2277, 0.2107, 0.6114], ["Dy", "8d", 0.0734, 0.3718, 0.887], ["P", "8d", 0.1025, 0.495, 0.1398], ["P", "8d", 0.1312, 0.0615, 0.9513], ["S", "8d", 0.0157, 0.3867, 0.0996], ["S", "8d", 0.0315, 0.1185, 0.9146], ["S", "8d", 0.0692, 0.3189, 0.6683], ["S", "8d", 0.1469, 0.0691, 0.1131], ["S", "8d", 0.1502, 0.1175, 0.3944], ["S", "8d", 0.1525, 0.433, 0.2695], ["S", "8d", 0.1681, 0.4938, 0.514], ["S", "8d", 0.1925, 0.207, 0.8854]]}}, "values": {"volume_Å3_per_atom": 25.49, "density_g_per_cm3": 3.58, "band_gap_eV": 4.17, "least_direct_gap_eV": 4.19, "magnetic_order_without_4f_moments": "none"}, "measured": ["The calculation began from the structure of COD 4000670 (Klawitter et al., Chemistry of Materials, 2005, doi:10.1021/cm051860n)."], "notes_on_the_results": {"notes": ["Relaxed Ba₃Dy₂P₄S₁₆: space group Pbcn, 100 atoms in the primitive cell, 25.49 Å³ per atom, 3.58 g/cm³", "Neighbours: Ba1 has 8 S at 3.29 to 3.44 Å [distorted BaS₈ cube]. Ba2 has 9 S at 3.24 to 3.63 Å. Dy has 8 S at 2.75 to 3.03 Å. P1 and P2 have 4 S at 2.00 to 2.07 Å. S1 and S3 have 1 P at 2.04 to 2.05 Å, 2 Dy at 2.82 to 3.03 Å and 1 Ba at 3.38 to 3.44 Å. S2 and S6 have 1 P at 2.00 to 2.04 Å, 1 Dy at 2.75 to 2.91 Å and 1 Ba at 3.29 to 3.49 Å. S4 has 1 P at 2.06 Å and 3 Ba (1 at 3.28, 1 at 3.34 and 1 at 3.39 Å). S5 has 1 P at 2.01 Å and 2 Ba at 3.24 and 3.42 Å. S7 and S8 have 1 P at 2.02 to 2.07 Å, 1 Dy at 2.79 to 2.83 Å and 2 Ba at 3.24 to 3.63 Å. The shortest Ba–P distance is 3.92 Å.", "Formation energy: −1.342 eV per atom, from bcc Ba (space group Im-3m), hcp Dy (space group P6_3/mmc, with weak antiferromagnetic 5d moments in PBE0), black P (space group Cmce; measured enthalpies usually start from red P or else from white P, which lies higher) and orthorhombic S₈ (space group Fddd).", "Magnetism: no moments. Dy's 4f moment is left out, since its 4f electrons are held in the core.", "r²SCAN had relaxed the crystal to 25.33 Å³ per atom.", "Band gap (PBE0): 4.17 eV, indirect, from Γ to a point near k = (0.03, 0.27, 0.27). At their nearest, the two edges' k-points lie 0.21 Å⁻¹ apart. The least direct gap is 4.19 eV, at a point near k = (0, 0, 0.18). On this structure r²SCAN's gap is 2.79 eV, and its least direct gap is 2.80 eV. Here k is in the reciprocal axes of the conventional cell. PBE0 is meant for wide gaps. In our tests, those that it put under 5 eV were 0.5 eV too wide on average, though ZnO's and AgCl's were a little too narrow."]}, "run_times": {"this_calculation": ["The learned potential PET-OMat, first guess at the structure, which DFT may not use (100 atoms): 16 s on 4 vCPUs (AMD EPYC).", "Our DFT code, r²SCAN single point, 4 runs (100 atoms): from 21 s (2 k-points) to 62 s (18 k-points) on 16 vCPUs, summing to 3.1 min.", "Our DFT code, r²SCAN relaxation (100 atoms, 4 k-points, 6 steps): 50 s on 16 vCPUs (AMD EPYC).", "Our DFT code, PBE0 relaxation (100 atoms, 2 k-points, 6 steps): 5.0 h on 32 vCPUs (Intel Xeon).", "Our DFT code, r²SCAN single point with band energies, 3 runs (100 atoms, 4 k-points): from 1.7 min (bands at 20 k-points) to 2.5 min (bands at 36 k-points) on 16 vCPUs (Intel Xeon), summing to 6.0 min.", "Our DFT code, PBE0 single point with band energies (100 atoms, 2 k-points, bands at 2 k-points): 2.2 h on 32 vCPUs (Intel Xeon).", "Together these used 234 vCPU-hours."]}}